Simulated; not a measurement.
{"formula": "Cd2ICl3", "space_group": "C2/m", "property": "relaxed structure and formation energy", "method": {"name": "r²SCAN+rVV10", "program": "dft", "known_error": "On layered crystals in our tests, it missed measured formation enthalpies by 0.08 eV per atom and volumes by 1.9% on average. Its competing phases and elements may have used any of our builds. Put on one zero, their energies agreed within 0.13 meV per atom in nine of ten, but about one magnetic run in fifty ended in another state."}, "notes": ["A learned potential took the relaxation's first steps, and DFT finished it. No distortion of lower symmetry was looked for, except any that an order of spins or orbitals brings, so the crystal may be unstable against one.", "The values with spin–orbit coupling rest on a further run, with no atom moved. All the others leave it out.", "The hull is built from a list of measured and predicted phases of these elements, in the same method. Most of those were relaxed by a learned potential and then loosely by DFT, which in a few left the potential's cell as it was.", "A label such as Cd1 counts that element's sites, in the structure's order.", "The formation energy is relative to hcp Cd, solid I₂ and Cl₂ molecules.", "Our list of phases has no other structure of this formula, so none was compared.", "The gap of a halide in r²SCAN+rVV10 is typically 25 to 35% too narrow, by our tests."], "values": {"formation_energy_eV_per_atom": -1.233, "energy_above_hull_meV_per_atom": 17, "cohesive_energy_eV_per_atom": 2.57, "band_gap_eV": 2.91, "gap_is_direct": false, "least_direct_gap_eV": 2.95, "density_g_per_cm3": 4.5, "volume_Å3_per_atom": 28.17, "magnetic_order": "none", "formation_energy_with_spin_orbit_eV_per_atom": -1.227, "band_gap_with_spin_orbit_eV": 2.84, "least_direct_gap_with_spin_orbit_eV": 2.86, "dimensions_of_bonding": 2, "is_polar": false, "nearest_neighbours_Å": {"Cd–Cl": 2.59, "Cd–I": 2.89}, "neighbours": {"Cd1": "4 Cl (2 at 2.64, 1 at 2.66 and 1 at 2.69 Å) and 2 I at 2.94 Å [CdCl₄I₂ octahedron, angles 85 to 98°]", "Cd2": "5 Cl (1 at 2.59, 2 at 2.68 and 2 at 2.70 Å) and 1 I at 2.89 Å [CdCl₅I octahedron, angles 85 to 96°]", "I": "3 Cd (1 at 2.89 and 2 at 2.94 Å)", "Cl1": "3 Cd (1 at 2.59 and 2 at 2.70 Å)", "Cl2": "3 Cd (2 at 2.64 and 1 at 2.69 Å)", "Cl3": "3 Cd (1 at 2.66 and 2 at 2.68 Å)"}, "shortest_distances_of_other_pairs_Å": {"Cd–Cd": 3.87}, "lowest_mixture_of_other_formulas": [{"formula": "CdCl2", "space_group": "R-3m", "share_of_atoms": 0.75, "formation_energy_eV_per_atom": -1.429, "structure_is_from": "the Materials Project"}, {"formula": "CdI2", "space_group": "P6_3mc", "share_of_atoms": 0.25, "formation_energy_eV_per_atom": -0.71, "structure_is_from": "the Materials Project"}], "energy_above_that_mixture_meV_per_atom": 17}, "structure": {"cell": {"a": 14.343, "b": 3.975, "c": 13.461, "beta": 118.24}, "sites": [["Cd", "4i", 0.249, 0, 0.376], ["Cd", "4i", 0.2505, 0, 0.875], ["I", "4i", 0.3961, 0, 0.7828], ["Cl", "4i", 0.1399, 0, 0.9816], ["Cl", "4i", 0.1391, 0, 0.492], ["Cl", "4i", 0.3606, 0, 0.2649]], "relaxed_in": "r²SCAN+rVV10", "before_relaxation": {"source": "a calculated one from the Alexandria database", "space_group": "C2/m", "cell": {"a": 15.062, "b": 4.049, "c": 13.696, "beta": 112.03}, "sites": [["Cd", "4i", 0.2384, 0, 0.3712], ["Cd", "4i", 0.2611, 0, 0.881], ["I", "4i", 0.394, 0, 0.7694], ["Cl", "4i", 0.1458, 0, 0.9869], ["Cl", "4i", 0.1548, 0, 0.5139], ["Cl", "4i", 0.3382, 0, 0.2452]]}}, "notes_on_the_results": {"notes": ["Through its 2 I and 4 Cl, Cd1 shares edges with 6 Cd. Through its 1 I and 5 Cl, Cd2 shares edges with 6 Cd.", "The strongest bonds, judged by their lengths, form layers, and the shortest contact between those is I–Cl at 3.81 Å.", "No moments survive from a start with parallel spins.", "The band gap is indirect, from the zone-boundary point k = (1, 0, 0) to Γ. The least direct gap lies at Γ. Here k is in the reciprocal axes of the conventional cell."]}, "run_times": {"relaxation_and_ground_state": ["The learned potential PET-MAD, first guess at the structure, which DFT may not use (12 atoms): 16 s on 4 vCPUs (AMD EPYC).", "r²SCAN+rVV10 single point, 2 runs (12 atoms): 12 s (20 k-points) and 28 s (36 k-points, spin-polarised) on 4 vCPUs (Intel Xeon).", "r²SCAN+rVV10 relaxation, 2 runs (12 atoms): 11 s (135 k-points, 2 steps) and 22 s (36 k-points, 8 steps) on 16 vCPUs (Intel Xeon).", "r²SCAN+rVV10 single point with band energies, 2 runs (12 atoms, 36 k-points): 6 s (bands at 25 k-points) and 10 s (bands at 99 k-points) on 16 vCPUs.", "r²SCAN+rVV10+SOC single point with band energies (12 atoms, 20 k-points, bands at 11 k-points): 11 s on 16 vCPUs (Intel Xeon).", "Together these used 20 vCPU-minutes."]}}